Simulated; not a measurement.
{"formula": "Rb2CdZnP2", "space_group": "P-6m2", "property": "refractive index and optical absorption", "method": {"name": "r²SCAN+rVV10 by independent particles, moved to HSE06's gap, without excitons, local fields, phonons or spin–orbit coupling", "program": "dft", "known_error": "In our tests on 54 crystals with direct gaps over 1.2 eV, it missed the refractive index measured below the gap by 3% on average, while Abbe numbers were about a quarter too high, and absorption near the edge was often only half the measured."}, "caution": "Some of these results are doubtful; see the notes after them.", "structure": {"cell": {"a": 4.254, "c": 10.621}, "sites": [["Rb", "2g", 0, 0, 0.2523], ["Cd", "1c", "1/3", "2/3", 0], ["Zn", "1f", "2/3", "1/3", 0.5], ["P", "1d", "1/3", "2/3", 0.5], ["P", "1e", "2/3", "1/3", 0]], "relaxed_in": "r²SCAN+rVV10", "starting_structure": "a calculated one from the Open Quantum Materials Database"}, "values": {"refractive_index_at_long_wavelengths": 2.66, "electronic_permittivity": 7.22, "refractive_index_at_589_nm": 2.93, "refractive_index_at_589_nm_by_polarisation": {"across c": 3.23, "along c": 2.32}, "birefringence_at_long_wavelengths": 0.739, "birefringence_at_589_nm": 0.908, "abbe_number": null, "onset_of_direct_absorption_at_1_per_μm_eV": 1.62, "onset_above_band_gap_eV": 0.71, "onset_of_direct_absorption_at_10_per_μm_eV": 2.43, "direct_absorption_at_589_nm_per_μm": 9.5, "efficiency_of_an_ideal_solar_cell_0.5_μm_thick_by_direct_absorption_percent": 21.7}, "ground_state": {"method": "r²SCAN+rVV10", "program": "dft", "energy_above_hull_meV_per_atom": 41, "magnetic_order": "none"}, "notes_on_the_results": {"notes": ["Every transition is moved up by 0.41 eV, which makes the least direct gap 0.91 eV, as in HSE06. That is also its band gap.", "The transition across r²SCAN+rVV10's least direct gap, at Γ, is allowed: its Kane energy 2|p|²/m is 1.42 eV, as a mean over polarisations (2.1 across c and 0.00 along c). That is summed over the 2 transitions within about 0.03 eV of the lowest.", "Direct absorption that is under 1 per μm, but can still matter in a thick piece, begins at the least direct gap of 0.91 eV.", "Some polarisation reaches 1 per μm at 0.96 eV, but from 1.36 to 1.59 eV none does, and only at 2.75 eV do they all. By axis, it is first reached at 0.96 eV across c and 2.75 eV along c. In between, the strongest absorption falls back to 0.80 per μm, at 1.56 eV.", "Up to 8 eV, the mean ε₂, smoothed by 0.1 eV, has peaks of 0.46 at 1.1 eV, 7.4 at 3.1 eV, 11 at 4.0 eV and 6.1 at 6.8 eV.", "Light of 589 nm lies above the direct gap, so the index there is the real part of a complex one, which we haven't tested and which can change fast with the wavelength. The mean index rises by 0.0207 from 656 to 486 nm, for an Abbe number of 93.0, which doesn't count, since the crystal absorbs at or near those wavelengths.", "The mean indices, the absorption, its onsets and the efficiency are from n and k averaged over the three principal polarisations, whose permittivities are the eigenvalues of the complex tensor. The electronic permittivity is the mean of those eigenvalues in the static limit, and so needn't be the mean index squared. At 589 nm the three polarisations have indices of 2.32, 3.23 and 3.23, and coefficients 4πk/λ of 0.14, 14 and 14 per μm. Where the polarisations differ much, a real film or powder can be far from their mean, depending on its grains' size and orientation.", "Sunlight (AM1.5G) offers 52.1 mA/cm² above the band gap of 0.91 eV, of which a film 500 nm thick on a mirror, with no reflection at its front, absorbs 38.4. With only the radiative loss of a perfect absorber with that gap, a film's efficiency would be 21.7%.", "A weaker band lies below the main absorption, and the onset at 1 per μm may be either's.", "The onsets share the error of HSE06's gap. In our tests on 27 semiconductors to which it gave under 1 eV, HSE06 missed the measured gap by 0.2 eV on average.", "The remaining notes are on the crystal's structure and ground state.", "In r²SCAN+rVV10, a gap as narrow as this crystal's is often half the real one, or less."]}, "run_times": {"this_property": ["HSE06 single point with band energies (6 atoms, 147 k-points, bands at 2 k-points): 32 s on 16 vCPUs (Intel Xeon).", "r²SCAN+rVV10 single point with independent-particle optics (6 atoms, 256 k-points, 61 bands, k·p interpolation between the k-points): 55 s on 4 vCPUs (Intel Xeon).", "r²SCAN+rVV10 single point with independent-particle optics (6 atoms, 256 k-points, 1 k-point for the optics, 9 empty bands): 31 s on 4 vCPUs (Intel Xeon).", "Together these used 14 vCPU-minutes."]}}